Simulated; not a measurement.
{"series": "Metals at charge +1 in amorphous HfSiO₄", "what_changes": "the metal", "about": "These values are gathered from the members' own records, and the series may have further members that aren't given here. A pair of members is compared in the methods that have both. The methods disagree on it if two put it in opposite orders, each by more than any stated margin, and it's otherwise too close to tell if one is within that margin. Signs are counted likewise. A percentage is null where the mean size is within the margin. Agreement between methods doesn't show that they're right.", "quantities": [{"quantity": "the barrier to moving 10 Å from the lowest site, in eV", "methods_and_checks": ["Plane-wave PAW DFT, at Γ, as means over one to four periodic amorphous cells. The cells were quenched by a learned potential, or built by bond switching with an assumed chemistry and annealed by one, and then relaxed by DFT. r²SCAN found the structures. The other methods are single points at its lowest sites and its one or two highest tops, and may themselves prefer others. DD-PBE0 is PBE0 with 1/ε∞ of exact exchange. The guest is one added atom, and a charge is the whole cell's. The barriers missed their check, as singly charged ions' barriers in SiO₂ and As₂Se₃ were about a quarter too low, and most other films and charges are unchecked. Cells scatter by about 20%, and barriers over 2.8 eV are usually too high, as lower chains are missed."], "members": [{"member": "Li", "r²SCAN": 1.01, "r²SCAN+rVV10": 1.01, "PBEsol": 0.91, "HSE06": 0.99, "DD-PBE0": 0.97}, {"member": "Na", "note": "Some have doubts on their state or path.", "r²SCAN": 1.55, "r²SCAN+rVV10": 1.55, "PBEsol": 1.46, "HSE06": 1.56}, {"member": "Al", "r²SCAN": 2.59, "r²SCAN+rVV10": 2.58, "PBEsol": 2.44, "HSE06": 2.54, "DD-PBE0": 2.59}, {"member": "K", "note": "Some have doubts on their state or path.", "r²SCAN+rVV10": 2.74, "PBEsol": 2.5, "HSE06": 2.82, "DD-PBE0": 2.81}, {"member": "Ni", "r²SCAN": 1.08, "r²SCAN+rVV10": 1.08, "PBEsol": 1.11, "DD-PBE0": 0.92}, {"member": "Cu", "r²SCAN+rVV10": 1.07, "DD-PBE0": 1.03}, {"member": "Ga", "note": "Some have doubts on their state or path.", "r²SCAN": 2.04, "r²SCAN+rVV10": 2.03, "PBEsol": 1.83, "HSE06": 2.08, "DD-PBE0": 2.08}, {"member": "Rb", "note": "Some have doubts on their state or path.", "r²SCAN": 3.4, "r²SCAN+rVV10": 3.37, "PBEsol": 3.05, "HSE06": 3.43, "DD-PBE0": 3.42}, {"member": "Rh", "r²SCAN": 1.16, "r²SCAN+rVV10": 1.17, "PBEsol": 1.1, "HSE06": 1.16, "DD-PBE0": 1.19}, {"member": "Ag", "r²SCAN+rVV10": 1.29, "PBEsol": 1.03, "HSE06": 1.39, "DD-PBE0": 1.41}, {"member": "In", "r²SCAN": 2.75, "r²SCAN+rVV10": 2.73, "HSE06": 2.83}, {"member": "Cs", "note": "Some have doubts on their state or path.", "r²SCAN": 4.18, "r²SCAN+rVV10": 4.14, "PBEsol": 3.64, "HSE06": 4.14, "DD-PBE0": 4.15}, {"member": "Os", "r²SCAN": 2.03, "r²SCAN+rVV10": 2.02, "PBEsol": 2.16, "HSE06": 2.05, "DD-PBE0": 2.04}, {"member": "Ir", "note": "Some have doubts on their state or path.", "r²SCAN": 2.33, "r²SCAN+rVV10": 2.34, "HSE06": 2.38, "DD-PBE0": 2.4}, {"member": "Au", "note": "Some have doubts on their state or path.", "r²SCAN": 1.4, "r²SCAN+rVV10": 1.4, "PBEsol": 1.29, "DD-PBE0": 1.31}, {"member": "Tl", "note": "Some have doubts on their state or path.", "r²SCAN": 2.97, "r²SCAN+rVV10": 2.93, "PBEsol": 2.63, "HSE06": 3.01, "DD-PBE0": 3.01}]}]}